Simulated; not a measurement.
{"property": "adsorption energy", "adsorbate": "Si5H12", "adsorbate_name": "neopentasilane", "adsorbate_formula": "H12Si5", "surface": "α-cristobalite SiO₂(101) with 4.9 single silanols per nm²", "series": ["Adsorption of the silanes on α-cristobalite SiO₂(101) with 4.9 single silanols per nm², changing the number of Si", "Adsorption of Si5H12 on the metals, nitrides and oxides that meet in selective deposition, changing the surface"], "definition": "The energy of the slab with one adsorbate, less those of the relaxed clean slab and the free adsorbate, so that a negative one means binding. It has no zero-point, thermal or spin–orbit term.", "method": "Plane-wave PAW DFT, with a dipole correction and Gaussian smearing of 0.01 eV, extrapolated to none. r²SCAN+rVV10 relaxed the slabs at a cutoff of 570 eV with the Γ point. rev-vdW-DF2, RPBE-D3, HSE06-D3 and ωB97M-V are self-consistent single points on those structures, at 510 eV (570 for ωB97M-V). D3 is the dftd3 library's, with zero damping for RPBE and Becke–Johnson damping for HSE06. The free adsorbate is in a box, at Γ, relaxed from a conformer that the learned potential OrbMol chose. The DFT code's cutoffs are the middle of a smooth edge, and its single points have its search for lower electronic states. The slab's runs have no spin, and that with the adsorbate was tested for a magnetic state.", "slab": "The slab was cut from the bulk crystal, with two sheets of tetrahedra. Its lowest layers are held at the bulk's places, and their cut bonds are capped with H. Its top was annealed with the learned potential PET-MAD-S 1.6, and r²SCAN+rVV10 then chose among several forms. Its cell has 64 O, 32 Si and 16 H, and one adsorbate on one side, which is 0.61 per nm².", "search": "The learned potential PET-MAD with D3 and another learned potential proposed poses from 240 starts and 48 further moves. DFT took a few steps in 10 trials, and went on to relax 4. The search was for the whole molecule, and didn't look for its reactions, whose products may lie much lower. Starts were put in contact, so a barrier may lie between the gas and a structure here.", "known_errors": "Against 14 measured energies of small molecules on hydroxylated silica, r²SCAN+rVV10 failed our check. It missed them by 0.51 eV on average (95% of their mean), mostly binding too strongly, and changes between like cases by 0.30 eV (326%). The other methods' errors in the energies were 83% in rev-vdW-DF2, 78% in RPBE-D3, 101% in HSE06-D3 and 93% in ωB97M-V. All but one of those cases set a powder against the best site of a small patch of glass, which has deep hollows and strained Si. They leave out additions across a Si–O bond, by a rule made after the first results. On quartz, the one crystal, r²SCAN+rVV10's error was 5%. None of those adsorbates had Si. In 76 adsorptions of molecules on silicon and, less often, its oxide and nitride, mostly weak ones, the mean differences from our values corrected to CCSD(T) were 8% (0.05 eV) for r²SCAN+rVV10, 10% for rev-vdW-DF2, 12% for ωB97M-V, 15% for RPBE-D3 and 17% for HSE06-D3. In 70 random cases, two searches that were at least as thorough as this one differed by over 0.05 eV in five (by up to 1.2 eV, or about 50%), and in a sixth only one of them found a minimum with the molecule whole. So a lower structure is missed in a few per cent or more. In 25 cases, 1.3 to 2 times the area moved the energy by 0.02 eV on average (1%), and 0.19 at most. In 27 cases on nine crystalline faces, a slab half as thick again moved it by 0.01 eV on average (1%) and 0.08 at most, but on rutile TiO₂(110) the thickness moved it by up to 0.3 eV (12%).", "adsorption_energy_eV": {"r²SCAN+rVV10": -0.56, "rev-vdW-DF2": -0.5, "RPBE-D3": -0.49, "HSE06-D3": -0.7, "ωB97M-V": -0.63}, "agreement": "The 5 functionals agree on the sign. They span 0.21 eV, or 37% of r²SCAN+rVV10's value.", "log10_of_the_desorption_rate_per_s": {"about": "Only an estimate, which takes the binding energy for the barrier. Its prefactor of 1e16 per second is assumed, and could be off by two or three powers of ten. Each 0.1 eV of error in the energy is about another, and r²SCAN+rVV10 mostly binds too strongly, so the true rate is probably higher, and may lie outside the range. A reaction may come first.", "150 °C": {"r²SCAN+rVV10": 9, "range_over_the_functionals": [8, 10]}, "300 °C": {"r²SCAN+rVV10": 11, "range_over_the_functionals": [10, 12]}}, "in_r²SCAN+rVV10": {"geometry": {"about": "A bond here is a distance within 0.4 Å of the sum of two covalent radii, or 0.3 Å with H.", "binding": "No atom of it is within bonding distance of the surface, and it has no ordinary hydrogen bond.", "pair_that_comes_nearest_to_a_bond_ang": {"adsorbate Si to surface O": 3.36}, "height_of_its_lowest_Si_over_the_outermost_O_ang": 1.88, "largest_move_in_the_slab_but_for_H_ang": {"O": 0.06}, "shortest_distance_to_its_periodic_images_ang": 7.11}, "parts_of_the_energy_eV": {"straining_the_slab": 0.01, "straining_the_adsorbate": 0.02, "joining_the_two_in_those_shapes": -0.59}, "rVV10's_term_within_the_whole_eV": -0.37, "bader_charges_e": {"warning": "Some basins in these runs were ill defined or lay off the nuclei, so these charges are less sure than usual.", "net_on_the_adsorbate's_atoms": 0.04}, "dipole_of_the_free_adsorbate_debye": 0.0, "shift_of_the_vacuum_level_on_adsorption_eV": 0.03, "structure": {"about": "In Å, from the slab's nearest atom, with z along the outward normal.", "cell_ang": [[12.857, 0.0, 0.0], [-2.052, 12.692, 0.0], [0.0, 0.0, 29.0]], "adsorbate": ["Si -1.10 -3.97 2.62", "Si -1.28 -4.17 4.94", "H 0.04 -4.48 5.54", "H -1.78 -2.90 5.54", "H -2.23 -5.26 5.30", "Si -3.18 -3.26 1.81", "H -3.56 -2.03 2.56", "H -3.14 -2.94 0.37", "H -4.24 -4.28 2.05", "Si -0.21 -5.96 1.80", "H -1.17 -7.09 1.94", "H 0.18 -5.85 0.37", "H 1.00 -6.29 2.60", "Si 0.42 -2.25 2.20", "H -0.06 -0.97 2.78", "H 0.60 -2.06 0.74", "H 1.76 -2.55 2.79"], "nearest_atoms_of_the_slab": ["H 0.00 0.00 0.00", "H -2.62 -6.90 0.05", "H 2.81 -0.53 0.08", "O 2.96 -3.08 -0.40", "O -3.99 -4.44 -1.87", "O -1.39 -4.29 -1.43", "O -0.22 -1.93 -1.99", "O -0.87 0.12 -0.41", "O -0.25 -7.60 -1.87", "H -6.30 -3.68 0.11", "O -2.98 -6.02 -0.10", "Si -2.66 -5.29 -1.52", "H -5.33 -6.27 -0.06", "H -1.58 -9.42 -0.07", "O 2.42 0.33 -0.08", "O 1.14 -4.10 -2.08", "O -5.12 -1.12 -1.42", "O 2.34 -7.46 -1.42", "O -2.60 -0.95 -2.14", "Si 1.07 -8.46 -1.51", "O 0.72 -9.17 -0.08", "Si -1.06 -0.56 -1.88", "O -2.48 -9.38 -0.42", "H 3.87 -3.12 -0.08", "Si -0.32 -3.50 -2.36", "O -6.73 -2.84 -0.09", "O -6.22 -6.22 -0.41", "Si 2.70 -3.74 -1.87"]}}, "orbital_levels_from_the_vacuum_eV": {"about": "A thin slab's edges differ from a thick crystal's, and may be those of either face. An empty level within 1.2 eV of the vacuum is left out.", "r²SCAN+rVV10": {"clean_slab_over_the_whole_zone": {"highest_filled": -8.31, "lowest_empty": -1.59}, "free_adsorbate": {"highest_filled": -7.19}, "with_the_adsorbate_on_the_mesh": {"highest_filled": -7.15, "lowest_empty": -1.6, "shares_of_those_on_the_adsorbate": [0.98, 0.11]}}, "HSE06": {"clean_slab_over_the_whole_zone": {"highest_filled": -9.17, "lowest_empty": -1.4}, "free_adsorbate": {"highest_filled": -7.63}, "with_the_adsorbate_on_the_mesh": {"highest_filled": -7.57, "lowest_empty": -1.43, "shares_of_those_on_the_adsorbate": [0.99, 0.19]}}}, "runs_below": "They are those on the slab with its adsorbate, and any that ran out of memory. The references' had like inputs, and are left out with their warnings. The first steps were stopped after six on purpose, which the DFT code can call a failure.", "run_times": ["relaxations with a learned potential, and not DFT (129 atoms): 77 s on one shared H100.", "search for poses with the learned potential PET-MAD-S 1.6.0 and D3 (129 atoms): 988 s on 16 vCPUs (Intel Xeon).", "r²SCAN+rVV10 first steps from several poses in the DFT code, 3 runs (129 atoms): 108 to 270 s each on 8 vCPUs (AMD EPYC).", "r²SCAN+rVV10 relaxation, 4 runs (129 atoms): 49 to 134 s each on 8 vCPUs (AMD EPYC).", "r²SCAN+rVV10 single point, 2 runs (129 atoms): 91 to 147 s each on 8 vCPUs (AMD EPYC).", "rev-vdW-DF2 and RPBE single points (129 atoms): 25 s on 8 vCPUs (AMD EPYC).", "HSE06 single point (129 atoms): 15 s on one H200.", "ωB97M-V single point (129 atoms): 19 s on one H200."]}